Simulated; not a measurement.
{"formula": "C3H5KN4O3S", "space_group": "P2_1/c", "property": "spin–orbit splittings at the band edges", "method": {"name": "r²SCAN with spin–orbit coupling", "program": "dft", "known_error": "In our tests on 11 semiconductors with no atom heavier than tellurium, r²SCAN's split-off energies were typically 5% under the measured ones (in Carrier and Wei, arXiv:cond-mat/0403409), while its gaps are usually too narrow, and its spin splittings have had only one test against measurement (Sakano et al., arXiv:1205.3005)."}, "notes": ["The bands, and so the gap, were made self-consistent with spin–orbit coupling, with no atom moved.", "The crystal has an inversion, which with time reversal keeps every level twofold, so no band's spins are split.", "The remaining notes are on the crystal's structure and ground state.", "The gap in r²SCAN+rVV10 is typically 20 to 30% too narrow, by our tests."], "structure": {"cell": {"a": 10.123, "b": 9.529, "c": 8.138, "beta": 108.74}, "sites": [["K", "4e", 0.0731, 0.2234, 0.0244], ["C", "4e", 0.2562, 0.0065, 0.4172], ["C", "4e", 0.3499, 0.5754, 0.3658], ["C", "4e", 0.3791, 0.6187, 0.2012], ["O", "4e", 0.1088, 0.0447, 0.7234], ["O", "4e", 0.1121, 0.7074, 0.2783], ["O", "4e", 0.1644, 0.544, 0.5195], ["N", "4e", 0.2658, 0.1335, 0.3572], ["N", "4e", 0.3511, 0.5049, 0.075], ["N", "4e", 0.3689, 0.199, 0.4827], ["N", "4e", 0.4212, 0.1166, 0.6139], ["H", "4e", 0.1859, 0.5766, 0.8524], ["H", "4e", 0.3142, 0.7077, 0.1395], ["H", "4e", 0.3908, 0.029, 0.9087], ["H", "4e", 0.3988, 0.6509, 0.468], ["H", "4e", 0.4884, 0.6483, 0.2322], ["S", "4e", 0.1693, 0.5693, 0.3444]], "relaxed_in": "r²SCAN+rVV10", "starting_structure": "a measured one from the Crystallography Open Database"}, "values": {"r²SCAN_gap_without_the_coupling_eV": 4.53, "r²SCAN_gap_with_the_coupling_eV": 4.53, "valence_top_at": "Γ", "conduction_bottom_at": "Γ", "valence_spin_splitting_meV": 0, "valence_spin_splitting_coefficient_α_eV_Å": 0, "conduction_spin_splitting_meV": 0, "conduction_spin_splitting_coefficient_α_eV_Å": 0}, "ground_state": {"method": "r²SCAN+rVV10", "program": "dft", "energy_above_hull_meV_per_atom": 245, "magnetic_order": "none"}, "notes_on_the_results": {"notes": ["Without the coupling, neither edge is a threefold level that lies clear of the other bands, so no split-off energy is given.", "The remaining notes are on the crystal's structure and ground state.", "Its volume ends 6% smaller than in the measured structure from which it began. The calculation leaves out thermal and zero-point expansion."]}, "run_times": {"this_property": ["r²SCAN single point, 2 runs (68 atoms): 9 s (16 k-points) and 20 s (60 k-points) on 16 vCPUs (AMD EPYC).", "r²SCAN single point with band energies, 2 runs (68 atoms, 16 k-points): 14 s (bands at 5 k-points) and 34 s (bands at 62 k-points) on 16 vCPUs (AMD EPYC).", "r²SCAN+SOC single point with band energies (68 atoms, 16 k-points, with a search for the band edges over many further k-points): 37 s on 16 vCPUs (AMD EPYC).", "Together these used 30 vCPU-minutes."]}}